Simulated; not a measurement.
{"material": "amorphous As₄₄Ge₂₀Se₃₆", "nominal_atomic_percent": {"As": 44.0, "Ge": 20.0, "Se": 36.0}, "how_its_cells_were_made": "A learned potential (a NEP) cooled 6 melts of about 100 atoms (starting temperature 1200 K) at 0.7 K/ps, under 0.3 GPa, and another, PET-MAD, annealed them. VASP, in r²SCAN+rVV10 without spin, then relaxed each glass's atoms and volume at 0 K. The melts were cooled under a load, which was chosen to bring six trial glasses near their measured densities. So fast a quench leaves more disorder than a real glass has, and the composition may really crystallise or unmix.", "cell": "Number 4 of 6. One cell's values scatter about the glass's.", "atoms_in_the_cell": {"As": 44, "Ge": 20, "Se": 36}, "structure": {"method": "A learned potential's quench, last relaxed in r²SCAN+rVV10 by our DFT code.", "cubic_cell_side_angstrom": 14.006, "positions_angstrom": {"As": [[4.6, 3.1, 12.26], [4.31, 10.41, 4.09], [11.67, 5.01, 7.59], [13.04, 9.82, 9.7], [7.67, 1.68, 6.31], [8.43, 6.47, 0.58], [4.69, 12.07, 9.18], [0.58, 3.56, 6.49], [4.34, 1.16, 13.79], [13.82, 5.96, 6.72], [7.37, 8.15, 2.11], [12.44, 5.56, 9.89], [0.67, 6.2, 9.06], [7.73, 3.09, 0.09], [12.65, 2.72, 7.84], [11.28, 13.38, 0.77], [0.85, 8.7, 8.51], [7.97, 13.38, 12.7], [7.55, 4.17, 3.38], [2.82, 8.99, 10.02], [6.21, 13.97, 8.7], [5.25, 2.09, 6.1], [4.86, 13.65, 5.63], [9.77, 5.08, 2.61], [5.9, 11.44, 1.06], [5.75, 10.66, 7.35], [13.32, 7.04, 12.52], [6.02, 11.89, 12.59], [5.52, 4.31, 0.26], [4.97, 2.14, 8.56], [12.39, 6.99, 0.8], [11.56, 7.86, 9.77], [7.04, 5.21, 10.7], [3.24, 13.09, 7.49], [1.49, 11.98, 1.58], [3.28, 6.75, 11.07], [9.41, 8.32, 3.59], [7.77, 5.48, 5.56], [10.06, 6.2, 4.79], [2.08, 3.99, 8.39], [10.04, 7.95, 7.82], [8.56, 11.81, 8.14], [10.28, 8.1, 0.05], [6.98, 2.93, 11.71]], "Ge": [[11.55, 3.34, 2.04], [2.01, 10.87, 7.34], [11.2, 0.46, 12.41], [9.59, 10.95, 6.11], [7.58, 0.67, 10.64], [10.47, 13.09, 9.08], [13.86, 2.55, 13.17], [13.12, 12.55, 2.23], [1.31, 4.07, 2.14], [3.68, 8.24, 2.78], [13.87, 9.38, 11.96], [3.31, 5.73, 4.82], [2.27, 11.78, 3.92], [1.49, 5.95, 12.6], [8.5, 9.53, 9.04], [6.45, 6.24, 12.93], [6.73, 0.84, 0.22], [13.1, 9.31, 1.31], [11.79, 13.91, 5.6], [9.99, 7.64, 11.67]], "Se": [[11.22, 2.18, 5.97], [11.06, 12.25, 11.16], [11.43, 9.46, 6.58], [2.68, 1.53, 8.43], [1.14, 3.79, 11.63], [13.61, 0.61, 11.91], [2.33, 5.83, 0.82], [8.02, 10.27, 1.09], [4.11, 13.33, 12.28], [2.85, 0.07, 4.38], [3.89, 9.48, 6.29], [8.26, 1.98, 4.03], [5.29, 6.77, 4.12], [12.46, 13.01, 7.71], [6.68, 13.45, 2.17], [9.44, 5.39, 10.88], [10.55, 1.09, 2.14], [1.77, 7.37, 4.2], [0.63, 10.91, 5.4], [7.97, 9.49, 5.14], [12.47, 10.63, 13.4], [8.39, 9.33, 11.41], [9.94, 12.76, 4.62], [3.03, 3.6, 3.7], [4.69, 7.86, 12.69], [13.51, 0.13, 3.99], [13.28, 4.49, 3.3], [11.85, 3.73, 13.66], [12.07, 10.53, 3.03], [9.6, 1.3, 9.46], [8.32, 3.82, 7.22], [1.06, 1.95, 1.11], [2.02, 10.34, 11.8], [6.34, 8.68, 8.56], [3.69, 5.37, 7.17], [1.46, 9.58, 1.32]]}}, "density": {"method": "The volume that VASP's r²SCAN+rVV10 gave after the learned potential's quench.", "known_error": "It was about 4% under the measured density in 32 chalcogenide glasses and films.", "g_per_cm3": 4.59}, "thermal_conductivity": {"method": "Calculated by the harmonic theory of Allen and Feldman, in r²SCAN+rVV10 without spin, by our plane-wave PAW DFT code. That relaxed the cell's atoms again at its volume, to 0.003 eV/Å, and found its force constants by perturbation theory, at 300 eV and Γ. They were interpolated to 4×4×4 wavevectors. The long-ranged forces of the Born charges are left out in this cell, where the filled and empty levels at that k-point, which may be a defect's, lie within 0.5 eV, and the levels there are smeared by 0.05 eV. A mode's diffusivity sums its couplings to the others by the heat flux, and we gave that sum's delta function a Gaussian's standard deviation of 0.45 meV, which is four spacings of the lower half of the modes. The modes have Bose–Einstein statistics, and the structure is frozen at every temperature. Anharmonicity, the long free paths of sound waves, any electrons' heat and a film's interfaces are left out.", "known_error": "It usually reads low, and it failed its check on changes. For about 35 chalcogenide glasses and films at room temperature, it gave a median of about 0.75 of the measured value, and 0.6 to 1.15 for eight in ten. Most bulk selenides read about 0.7, as did Ge₂Sb₂Te₅, the best-measured film, while one laboratory's films and two Te-rich glasses mostly read high. It followed the changes among bulk Ge–Ga–Se glasses, but among like tellurides it did worse than assuming none. Other temperatures are unchecked, and many such glasses soften or crystallise below 600 K.", "at_300_k_w_per_m_k": 0.173, "along_x_y_and_z_at_300_k_w_per_m_k": [0.148, 0.217, 0.155], "by_temperature_w_per_m_k": {"100 K": 0.152, "150 K": 0.164, "200 K": 0.169, "250 K": 0.172, "300 K": 0.173, "400 K": 0.175, "500 K": 0.176, "600 K": 0.176}}, "run_times": ["r²SCAN+rVV10 relaxation, perturbation theory and Allen–Feldman sums in our DFT code (100 atoms): 850 s on 16 vCPUs (AMD EPYC)."]}